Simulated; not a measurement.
{"formula": "Ga2AlSb3", "space_group": "I-4m2", "property": "point defect", "of": {"defect": "Si on Al's site"}, "method": {"name": "HSE06 supercell at one k-point, with the atoms held where r²SCAN+rVV10 left them after a search in PBEsol, and corrected for its size", "program": "VASP 6.6.1, with our DFT code for the band gap and the permittivities, and pydefect 0.10.1 for the correction", "known_error": "Twenty donors' levels were 0.13 eV from measured ones on average, but the eight deeper than 0.1 eV were 0.3 off and the worst 1.2."}, "notes": ["Charges from +1 to −3 were calculated, in a supercell of 54 atoms whose images lie 13.0 Å apart. There, at one mean-value k-point, away from Γ, VASP relaxed 19 defect structures with PBEsol, and then, with r²SCAN+rVV10, the best at each charge that the defect held. A relaxation stops, often at its first step in the second functional, once it is predicted to gain under 4 meV more in the first or 8 meV in the second, and that gain is counted. One that runs out of steps may have up to 50 meV left. The size correction (after Kumagai and Oba) uses a static permittivity of 14.3 to 14.4 by axis.", "Only the nearest neighbours are listed, so longer bonds may be left out.", "The remaining notes are on the crystal's structure and ground state.", "Without spin–orbit coupling, a narrow gap in r²SCAN+rVV10 of a compound of Sb, Te, Hg or Tl can be too wide as well as too narrow.", "With spin–orbit coupling a gap in r²SCAN+rVV10 is usually too narrow, so it needn't be nearer the real one than the gap without."], "caution": "Some of these results are doubtful; see the notes after them.", "structure": {"cell": {"a": 4.329, "c": 18.37}, "sites": [["Ga", "4e", 0, 0, 0.3328], ["Al", "2a", 0, 0, 0], ["Sb", "2c", 0, 0.5, 0.25], ["Sb", "4f", 0, 0.5, 0.584]], "relaxed_in": "r²SCAN+rVV10", "starting_structure": "a guess, made by putting other elements into another crystal's structure, and relaxing or resizing it with learned potentials"}, "values": {"host_band_gap_eV": 1.18, "stable_charges": [1, 0], "further_charges_may_be_stable": true, "transition_levels": [{"charges": "+1/0", "above_valence_band_eV": null, "below_conduction_band_eV": null}]}, "ground_state": {"method": "r²SCAN+rVV10", "program": "our DFT code", "energy_above_hull_meV_per_atom": 3, "magnetic_order": "none"}, "notes_on_the_results": {"notes": ["VASP then ran HSE06 on three of the defect's structures and on the perfect cell, with the atoms held. Those are the states that were stable in r²SCAN or might become so, and the hybrid hasn't tested any other charge. The valence-band top is the perfect cell's highest level, moved by r²SCAN's step from its k-point to the true top, and the gap of 1.2 eV is HSE06's by our DFT code. These values leave out spin–orbit coupling, which narrows the ground state's gap by 0.21 eV.", "As the Fermi level rises through the gap, the defect's charge goes from +1 to 0. (+1/0) isn't settled: at a charge of 0, the search for a trapped electron found only one that has at most a quarter of its orbital on any one atom, and whose depth this method can't give. It isn't known whether the defect can turn negative.", "Counting from the valence-band top, the study from r²SCAN+rVV10's energies, in the same gap, has (+1/0) at 1.07 eV.", "At a charge of +1, it has 4 Sb at 2.63 Å, where Al had 4 Sb at 2.66 Å.", "These further numbers aren't settled. By HSE06's own states, at +1, 0 and −1, (+1/0) lies 0.07 eV inside the conduction band."]}, "run_times": {"this_property": ["Our DFT code, r²SCAN single point, 2 runs (6 atoms): 6 s (64 k-points) and 9 s (243 k-points) on 4 vCPUs (AMD EPYC).", "Our DFT code, r²SCAN single point with band energies, 3 runs (6 atoms, 147 k-points): from 7 s (bands at 4 k-points) to 14 s (bands at 92 k-points) on 4 vCPUs (AMD EPYC), summing to 29 s.", "Our DFT code, HSE06 single point with band energies (6 atoms, 147 k-points, bands at 3 k-points): 72 s on 16 vCPUs (AMD EPYC).", "Our DFT code, r²SCAN DFPT Γ-point phonons, permittivity and Born charges with their ground state (6 atoms, 147 k-points, 1,176-point k-mesh for the density and further k-points of its own for the field's response): 53 s on 16 vCPUs (AMD EPYC).", "pydefect, finite-size charge corrections, 28 runs: 2 s each on 4 vCPUs, summing to 56 s.", "Its runs, timed or not, include those on the perfect crystal, and the semilocal search for the defect's structures."]}}